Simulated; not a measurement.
{"formula": "Hf2Pd9Cu", "space_group": "P4/mmm", "property": "plasma frequency and Fermi velocity", "method": {"name": "r²SCAN", "program": "The DFT code and BoltzTraP2 26.3.1", "known_error": "In our tests on 28 metals, its plasma frequencies missed the measured ones by 13% in the median and were mostly too high, most of all in the magnets Fe and FeSn, at 1.7 and 2.6 times the measured."}, "notes": ["BoltzTraP2 interpolated the bands from 702 irreducible k-points. The sums over the Fermi surface are at 300 K, without spin–orbit coupling. The plasma frequency is Drude's, unscreened. All electrons are taken to have one mean free path λ, which isn't calculated. Correlations that make electrons heavier are left out."], "structure": {"cell": {"a": 3.956, "c": 11.74}, "sites": [["Hf", "2g", 0, 0, 0.3252], ["Pd", "1c", 0.5, 0.5, 0], ["Pd", "2e", 0, 0.5, 0.5], ["Pd", "2h", 0.5, 0.5, 0.3325], ["Pd", "4i", 0, 0.5, 0.1632], ["Cu", "1a", 0, 0, 0]], "relaxed_in": "r²SCAN", "starting_structure": "a calculated one from the Alexandria database"}, "values": {"plasma_frequency_eV": 3.77, "rms_fermi_velocity_1e5_m_per_s": 3.98, "resistivity_times_mean_free_path_1e-16_ohm_m2": 16.9, "lowest_plasma_frequency_eV": 2.1, "highest_plasma_frequency_eV": 4.38, "resistivity_times_mean_free_path_along_best_axis_1e-16_ohm_m2": 13.5, "resistivity_times_mean_free_path_along_worst_axis_1e-16_ohm_m2": 33.7}, "ground_state": {"method": "r²SCAN", "program": "dft", "energy_above_hull_meV_per_atom": 16, "magnetic_order": "none"}, "notes_on_the_results": {"notes": ["The plasma frequency is 4.38 eV in the ab plane and 2.10 along c, with a root mean square of 3.77. On their own k-mesh, these sums have 0.53 states per eV and atom at the Fermi level.", "The resistivity times λ is 13.5 × 10⁻¹⁶ Ω m² in the ab plane and 33.7 along c, with a harmonic mean of 16.9."]}, "run_times": {"this_property": ["r²SCAN single point with band energies (12 atoms, 256 k-points, bands at 56 k-points): 25 s on 4 vCPUs (AMD EPYC).", "r²SCAN single point with band energies, 6 runs (12 atoms, 256 k-points): from 11 s (bands at 126 k-points) to 29 s (bands at 320 k-points) on 16 vCPUs (AMD EPYC), summing to 2.4 min.", "BoltzTraP2, band interpolation and Boltzmann transport, 4 runs (12 atoms, 8 bands): from 4 s (56 irreducible k-points) to 10 s (702 irreducible k-points) on 4 vCPUs (AMD EPYC), summing to 25 s.", "Together these used 41 vCPU-minutes."]}}